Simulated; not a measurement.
{"formula": "Ti2AgZn3", "space_group": "P4/mmm", "property": "orbital make-up of the electronic states", "method": {"name": "r²SCAN, with Löwdin's projections of the states", "program": "our DFT code", "known_error": "In our tests on 61 crystals, our DFT code and VASP agreed within 0.05 eV on a centre and 1 point on a share nine times in ten, but another choice of orbitals often changes a share by 10 to 60% of itself, and typically moves a centre by 0.1 eV, or by 0.3 for an early metal's d and 0.7 for a metal's p."}, "notes": ["Our DFT code projects the states on free atoms' orbitals, made orthogonal by Löwdin's method, and our own script averages over energy, so counts and shares are approximate.", "A shell's centre is the mean energy of the middle 80% of its filled states, over all its element's atoms, and its marks are the means around their 10% and 90% points. Its count includes its share of the bonds, so a formally empty shell has one too.", "In our tests against measurement (in arXiv:1505.05245 and arXiv:2007.11150), r²SCAN put the d states of Zn and Cd 1.6 to 3.2 eV too high.", "Energies are from the Fermi level, and states are counted down to −12 eV, or −17 for Ti 3d and Zn 3d. A shell may have gaps between its marks, so its centre is a mean and needn't be a level. Weight in a distant band can pull a mark far out, and the centre too.", "Densities of states are of both spins, and are converged to about 5%, except beside narrow peaks and in dips. Those at the Fermi level are averaged over about 0.1 eV, so beside a steep edge they take in its tail.", "The rest of the states lies in shells that aren't named, such as most elements' outer s, or in no orbital, as between the atoms. Most metals' empty p shells aren't projected on, so their neighbours' counts and shares take in part of that weight.", "The remaining notes are on the crystal's structure and ground state.", "r²SCAN can give a metal moments that are too large, or that the real one lacks, and can choose the wrong order."], "caution": "The crystal's structure or ground state is in some doubt; see the notes after the results.", "structure": {"cell": {"a": 2.823, "c": 11.633}, "sites": [["Ti", "2g", 0, 0, 0.3328], ["Ag", "1a", 0, 0, 0], ["Zn", "1d", 0.5, 0.5, 0.5], ["Zn", "2h", 0.5, 0.5, 0.1657]], "relaxed_in": "r²SCAN", "starting_structure": "a calculated one from the Alexandria database"}, "values": {"filled_shells": {"Ti 3d": {"electrons_per_atom": 3.2, "centre_eV": -1.45, "lower_mark_eV": -4.1, "upper_mark_eV": -0.3}, "Ag 4d": {"electrons_per_atom": 9.9, "centre_eV": -5.21, "lower_mark_eV": -6.8, "upper_mark_eV": -4.0}, "Zn 3d": {"electrons_per_atom": 9.9, "centre_eV": -7.35, "lower_mark_eV": -7.8, "upper_mark_eV": -6.8}}, "states_at_the_fermi_level_per_eV_per_atom": 0.43, "mean_states_per_eV_per_atom_in_ranges_from_the_fermi_level": {"−1.5 to 0 eV": 0.65, "−0.3 to 0 eV": 0.49, "0 to 0.3 eV": 0.38, "0 to 1.5 eV": 0.54}, "shares_at_the_fermi_level_percent": {"Ti 3d": 69, "Zn 3d": 2, "Ag 4d": 1, "the rest": 29}, "states_at_the_fermi_level_per_eV_per_atom_of_its_element": {"Ti 3d": 0.89, "Ag 4d": 0.034, "Zn 3d": 0.013}}, "ground_state": {"method": "r²SCAN", "program": "our DFT code", "energy_above_hull_meV_per_atom": 42, "magnetic_order": "antiferromagnetic", "kind_of_order_is_decided_in_this_method": false}, "notes_on_the_results": {"notes": ["Within 1.5 eV of the Fermi level the density of states, per eV and atom and averaged over about 0.1 eV, is highest (0.81) at +0.75 eV. Within 1.5 eV of the Fermi level it is lowest (0.35) at +0.25 eV.", "The remaining notes are on the crystal's structure and ground state.", "The magnetic order is undecided, since the lowest states are too close to rank with confidence."]}, "run_times": {"this_property": ["Our DFT code, r²SCAN single point with density of states (6 atoms, 507 k-points, 3,174-point k-mesh for the density of states, spin-polarised): 39 s on 16 vCPUs (AMD EPYC)."]}}